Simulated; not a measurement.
{"formula": "Sc2FeCo2", "space_group": "Immm", "property": "Bader charges", "method": {"name": "r²SCAN, with Bader's analysis of the density", "program": "our DFT code", "known_error": "In our tests on over 100 crystals, our DFT code's and VASP's mean charges of an element differed by 0.01 e in the median, and by about 0.3 e at most, in perchlorates, where our DFT code's match a calculation with all the electrons."}, "notes": ["A Bader charge is not an oxidation state: in a salt it's usually smaller, and in an alloy it also counts how the atoms share the space.", "Our own script averages the atoms' charges, and gives any maximum of the density on a bond between two like atoms of a non-metal or metalloid to those atoms.", "Electrons between the atoms, as in an electride, count as an atom's unless the density has a maximum there.", "The remaining notes are on the crystal's structure and ground state.", "r²SCAN puts the magnetic metals Cr, Fe and Co too low in energy beside many of their compounds, so one that has been made can seem unstable, most of all where that element is among its competing phases.", "r²SCAN can give a metal moments that are too large, or that the real one lacks, and can choose the wrong order."], "structure": {"cell": {"a": 3.876, "b": 5.043, "c": 7.916}, "sites": [["Sc", "4i", 0, 0, 0.2959], ["Fe", "2b", 0, 0.5, 0.5], ["Co", "4g", 0, 0.2726, 0]], "relaxed_in": "r²SCAN", "starting_structure": "a calculated one from the Alexandria database"}, "values": {"mean_charges_e": {"Sc": 1.49, "Fe": -0.51, "Co": -1.24}, "mean_basin_volumes_Å3": {"Sc": 11.3, "Fe": 17.4, "Co": 18.7}}, "ground_state": {"method": "r²SCAN", "program": "our DFT code", "energy_above_hull_meV_per_atom": 94, "magnetic_order": "antiferromagnetic"}, "run_times": {"this_property": ["Our DFT code, r²SCAN single point with Bader charges (10 atoms, 600 k-points, spin-polarised): 28 s on 16 vCPUs (AMD EPYC)."]}}